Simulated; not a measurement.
{"property": "formation energy and charge levels of a defect in a 2D semiconductor or insulator", "host": "monolayer HfS₂ (1T)", "formula": "HfS2", "defect": "As on a site of S", "symbol": "As_S", "series": ["Atoms on a site of S, in monolayer HfS₂, with what is put in changing", "Monolayers with As on the site of an anion, with the host changing"], "method": "Plane-wave PAW DFT in our DFT code, on a free-standing monolayer that repeats only in its plane, with no symmetry and no vibrations. r²SCAN+rVV10 made 65 rough relaxations in a cell of 36 sites at one k-point, from different sites, remade bonds, random moves and net spins, and from the lowest neutral shapes among 120 relaxations in the learned potential PET-MAD and in another. r²SCAN+rVV10 relaxed the lowest few at each charge in the main cell of 108 sites at Γ, and HSE06, which has no dispersion here, relaxed the lowest few of those, and each charge's shape at the next. r²SCAN+rVV10 also tried HSE06's lowest. rev-vdW-DF2 relaxed only r²SCAN+rVV10's lowest, or failing that HSE06's. Each of these three functionals has its own lattice, which is held. Forces were brought under 0.025 eV/Å. The charges from −2 to +2 were tried. The screened hybrid is a single point on HSE06's structure. It is r²SCAN with a share of exact exchange that follows the sheet's calculated screening, from 10% at short range to 100% at long range. Spin–orbit coupling is only in the values that name it, which are single points with any moment along the normal. Each listed charge's lowest state in the main cell was tested by our DFT code's search for lower electronic states. A charged cell is corrected to a lone defect by our own form of the dielectric-slab correction (after Komsa and others, Phys. Rev. X 4, 031044), with r²SCAN+rVV10's static polarisabilities and the far atoms' potentials.", "lab_check_and_known_error": "This kind missed its lab check for levels, sites and ionisation energies, and passed it for the type of doping. The levels were measured by tunnelling in Mo and W dichalcogenides on substrates, while these sheets are free, and are themselves uncertain by 0.1 to 0.35 eV. With spin–orbit shifts added, HSE06's one-electron levels missed 21 measured depths by 0.30 eV on average (14% of the gap, against a mark of 10%), mostly by being shallower, and ordered 87% of clearly different pairs rightly. Its charge transition levels missed 12 by 0.29 eV (15%), the screened hybrid's by 0.27 (14%), and both ordered only 55% rightly. HSE06 had the measured type of doping in 24 of 26 cases, and the site, shape or spin in 10 of 14, some of them measured on thicker crystals, and two hosts' ionisation energies missed by 3% on average. Before doubtful measurements were set aside those were 25 of 29, 10 of 15 and, for three hosts, 6%. No formation energy was checked against a measurement. In r²SCAN+rVV10, and mostly in Mo and W dichalcogenides, a cell about twice as large moved formation energies and levels by 0.02 eV on average (under 1% of the mean energy or gap), though a shallow carrier's can move by 0.2. In that functional VASP repeated 49 formation energies to 0.02 eV on average (0.7% of their mean size), and 99 levels to under 0.01 eV (0.3% of the gap). In 59 cases from across this kind, a search with three times the starts found an HSE06 state that was over 0.1 eV lower (4% of a typical gap) at 10 of 195 charges, by up to 0.85 eV, though at none in a Mo or W dichalcogenide.", "definitions": "A defect counts as named while its guests stay near their sites and no other atom leaves its own by most of a bond. Other defects of the same atoms, such as swaps, weren't searched in full. Charge transition levels are thermodynamic, between the lowest shapes and spins found at each charge, and include the weakly screened energy of charging a sheet in vacuum. Of the band gaps, only the screened hybrid's and G₀W₀'s have that energy too, so a level just beyond another method's edge (a negative depth) can be inside a free sheet's gap. The screened hybrid's depths can be a few tenths of an eV too large, as its gap is mostly wider than G₀W₀'s and lacks spin–orbit coupling. A substrate or a dielectric would narrow the gap, and make donors and acceptors shallower. A carrier spreads over the cell if its mean weight on the outer half of the atoms is over 60% of that on all. A charge that is only such a carrier isn't counted, and a method that doesn't hold a charge has no value for its levels. A defect that is positive at mid-gap acts as a donor, and one that is negative as an acceptor, while a neutral one may still be a deep trap. There two charges are given where a level lies within 0.1 eV, and a neutral defect's spread carrier counts as given up. The screening length is 2π times the in-plane polarisability. One-electron levels are Kohn–Sham eigenvalues above that method's valence band, aligned by the far atoms with no charge correction. They're among the ten bands on either side of the last filled one, less those that spread over the cell. Without spin or spin–orbit coupling each holds two electrons. HSE06's solid reservoirs have r²SCAN+rVV10's cells, which are scaled to its own minimum unless they hold layers, chains or molecules. In a limit that is rich in one of the host's elements, the monolayer sets the other's, and no further compound is considered. A method in which the monolayer is unstable against its elements has no such limits. Heights count from the bent sheet, and nearest atoms are in Å from the defect's middle, with z along the normal. Moments are Hirshfeld's. A small v is a vacancy.", "notes": ["At the charge -2, r²SCAN+rVV10 didn't hold a further electron at the defect.", "The charge +3 wasn't tried, and may be stable too."], "host_values": {"lattice_constants_Å": {"HSE06": [3.649], "r²SCAN+rVV10": [3.633], "rev-vdW-DF2": [3.629]}, "bonds_in_HSE06_Å": {"Hf–S": [2.55]}, "band_gap_eV": {"HSE06": 2.18, "screened hybrid": 3.05, "r²SCAN+rVV10": 1.63, "rev-vdW-DF2": 1.22, "r²SCAN+rVV10 with spin–orbit coupling": 1.56, "G₀W₀ from r²SCAN, on HSE06's structure": 3.04}, "valence_band_from_the_vacuum_eV": {"HSE06": -7.06, "screened hybrid": -7.5, "r²SCAN+rVV10": -6.71, "rev-vdW-DF2": -6.52, "r²SCAN+rVV10 with spin–orbit coupling": -6.64}, "static_screening_length_in_r²SCAN+rVV10_Å": 101.8, "carriers_trapped_by_the_perfect_sheet": {"about": "In the same cells and methods, the sheet with no defect was searched for a pair of holes or of electrons that traps itself, from joined atoms and broken bonds, and in HSE06 for a single carrier, from a few distortions. A positive depth means that they are lower trapped than in the band, and a negative one that the state is metastable. No barrier to trapping was calculated, and none of this was checked against a measurement.", "states": [{"carriers": "two holes", "structure_in_HSE06": "Of the host's atoms, these have drawn together: S–S from 3.65 to 2.09 Å. Of the host's atoms, these have drawn apart: Hf–S from 2.55 to 3.66 Å (×2). The sheet bends by 0.2 Å across the cell.", "transition": "(+2/0)", "above_the_valence_band_eV": {"HSE06": -0.27, "screened hybrid": 0.06, "r²SCAN+rVV10": -0.7}}]}, "formation_energy_eV_per_formula_unit": {"HSE06": -5.32, "r²SCAN+rVV10": -5.21, "rev-vdW-DF2": -4.72}}, "formation_energy_when_neutral_eV": {"from solid As (R-3m) and α-S": {"HSE06": 3.21, "r²SCAN+rVV10": 3.19, "rev-vdW-DF2": 3.0}, "on the two limits": "They are lower bounds, since a guest's own compounds with the host's elements may form first, which can raise them by several eV.", "Hf-rich, with As from solid As (R-3m)": {"HSE06": 0.55, "r²SCAN+rVV10": 0.59, "rev-vdW-DF2": 0.64}, "S-rich, with As from solid As (R-3m)": {"HSE06": 3.21, "r²SCAN+rVV10": 3.19, "rev-vdW-DF2": 3.0}}, "charge_with_the_Fermi_level_at_mid_gap": {"HSE06": "-1", "screened hybrid": "-1", "r²SCAN+rVV10": "-1", "rev-vdW-DF2": "-1"}, "charges_stable_within_the_gap": {"HSE06": [2, 1, 0, -1], "screened hybrid": [2, 1, 0, -1]}, "charge_transition_levels": [{"transition": "(+2/+1)", "from_the_vacuum_eV": {"HSE06": -6.54, "screened hybrid": -6.57, "r²SCAN+rVV10": -6.53, "rev-vdW-DF2": -6.55, "r²SCAN+rVV10 with spin–orbit coupling": -6.53}, "above_the_valence_band_eV": {"HSE06": 0.52, "screened hybrid": 0.93, "r²SCAN+rVV10": 0.18, "rev-vdW-DF2": -0.03, "r²SCAN+rVV10 with spin–orbit coupling": 0.11}, "below_the_conduction_band_eV": {"HSE06": 1.67, "screened hybrid": 2.13, "r²SCAN+rVV10": 1.45, "rev-vdW-DF2": 1.25, "r²SCAN+rVV10 with spin–orbit coupling": 1.45}}, {"transition": "(+1/0)", "from_the_vacuum_eV": {"HSE06": -6.19, "screened hybrid": -6.35, "r²SCAN+rVV10": -6.35, "rev-vdW-DF2": -6.28, "r²SCAN+rVV10 with spin–orbit coupling": -6.36}, "above_the_valence_band_eV": {"HSE06": 0.87, "screened hybrid": 1.15, "r²SCAN+rVV10": 0.36, "rev-vdW-DF2": 0.24, "r²SCAN+rVV10 with spin–orbit coupling": 0.28}, "below_the_conduction_band_eV": {"HSE06": 1.31, "screened hybrid": 1.91, "r²SCAN+rVV10": 1.27, "rev-vdW-DF2": 0.98, "r²SCAN+rVV10 with spin–orbit coupling": 1.28}}, {"transition": "(0/-1)", "from_the_vacuum_eV": {"HSE06": -6.14, "screened hybrid": -6.19, "r²SCAN+rVV10": -6.1, "rev-vdW-DF2": -6.08, "r²SCAN+rVV10 with spin–orbit coupling": -6.1}, "above_the_valence_band_eV": {"HSE06": 0.92, "screened hybrid": 1.3, "r²SCAN+rVV10": 0.6, "rev-vdW-DF2": 0.44, "r²SCAN+rVV10 with spin–orbit coupling": 0.54}, "below_the_conduction_band_eV": {"HSE06": 1.26, "screened hybrid": 1.75, "r²SCAN+rVV10": 1.02, "rev-vdW-DF2": 0.78, "r²SCAN+rVV10 with spin–orbit coupling": 1.02}}], "agreement_of_the_methods": "HSE06, r²SCAN+rVV10 and rev-vdW-DF2 agree on the sign of the formation energy from the elements, and span 0.21 eV, or 7% of the largest. HSE06, screened hybrid, r²SCAN+rVV10 and rev-vdW-DF2 agree on its charge at mid-gap. From the vacuum, the 4 functionals' (+2/+1) levels span 0.04 eV, or 2% of HSE06's gap. From the vacuum, the 4 functionals' (+1/0) levels span 0.16 eV, or 7% of HSE06's gap. From the vacuum, the 4 functionals' (0/-1) levels span 0.11 eV, or 5% of HSE06's gap.", "states": [{"charge": 2, "method": "HSE06", "net_spin_μB": 1, "structure": "One As lies 0.62 Å outwards and 1.14 Å sideways from a site of S, with 1 S at 2.30 Å and 2 Hf at 2.80 and 3.20 Å. From it, that site's other neighbours are 1 Hf at 4.09 Å. The sheet bends by 0.3 Å across the cell.", "largest_moments_μB": ["As 0.59", "S 0.08", "S 0.06", "Hf 0.06"], "Bader_charges_e": ["As -0.03"], "one_electron_levels_in_the_gap_eV": {"HSE06": ["0.34: up, filled, 44% on S, 43% on As, 13% on Hf", "0.01: down, filled, 50% on S, 35% on As, 15% on Hf", "1.80: down, empty, 39% on As, 32% on S, 29% on Hf"], "r²SCAN+rVV10 with spin–orbit coupling": ["0.20: filled", "1.15: empty"]}, "charge_correction_eV": 1.91, "nearest_atoms": ["As 0.34 -0.46 1.80", "S 1.41 -2.41 1.23", "Hf -0.35 -1.73 -0.60", "Hf 1.65 1.54 -0.33", "Hf -2.40 1.64 -0.40", "S 3.32 0.44 1.21", "S -2.07 -2.62 1.10", "S 1.47 3.46 1.29", "S -2.16 3.47 1.28", "S -3.88 0.46 1.21", "S -0.34 2.51 -1.54", "S 1.56 -0.56 -1.76", "S -2.19 -0.52 -1.71", "Hf 3.41 -1.60 -0.31"]}, {"charge": 1, "method": "HSE06", "net_spin_μB": 0, "structure": "One As lies 0.33 Å outwards and 0.46 Å sideways from a site of S, with 1 S at 2.32 Å and 3 Hf at 2.77, 2.79 and 3.08 Å. Of the host's atoms, these have drawn apart: Hf–S from 2.55 to 3.66 Å. The sheet bends by 0.2 Å across the cell.", "Bader_charges_e": ["As -0.53"], "one_electron_levels_in_the_gap_eV": {"HSE06": ["0.12: filled, 42% on S, 40% on As, 18% on Hf", "0.43: filled, 44% on As, 37% on S, 19% on Hf"], "r²SCAN+rVV10 with spin–orbit coupling": ["0.32 (×2): filled"]}, "charge_correction_eV": 0.47, "nearest_atoms": ["As 0.00 0.00 1.60", "S 1.14 -2.02 1.47", "Hf -2.23 1.32 -0.07", "Hf 1.54 1.39 -0.24", "Hf -0.41 -1.79 -0.50", "S 3.36 0.41 1.29", "S -2.10 3.33 1.44", "S -0.39 2.39 -1.48", "S -3.96 0.20 1.37", "S -2.14 -2.86 1.14", "S 1.52 3.41 1.31", "S 1.56 -0.72 -1.70", "S -2.28 -0.67 -1.65"], "next_states_found": [{"higher_by_eV": {"HSE06": 0.04}, "net_spin_μB": 0, "structure": "One As lies 0.21 Å inwards and 0.33 Å sideways from a site of S, with 1 S at 2.46 Å and 3 Hf at 2.65 (×2) and 2.84 Å. The sheet bends by 0.2 Å across the cell."}, {"higher_by_eV": {"HSE06": 0.15}, "net_spin_μB": 2, "structure": "One As lies 0.44 Å outwards from a site of S, with 3 Hf at 2.96 (×2) and 2.98 Å. The sheet bends by 0.2 Å across the cell."}]}, {"charge": 0, "method": "HSE06", "net_spin_μB": 1, "structure": "One As lies 0.31 Å outwards and 0.06 Å sideways from a site of S, with 3 Hf at 2.73 (×2) and 2.81 Å.", "largest_moments_μB": ["As 0.54", "Hf 0.07", "Hf 0.06"], "Bader_charges_e": ["As -0.89"], "one_electron_levels_in_the_gap_eV": {"HSE06": ["0.01: up, filled, 48% on S, 40% on As, 12% on Hf", "0.14: up, filled, 69% on S, 21% on As, 11% on Hf", "0.27: up, filled, 57% on S, 29% on As, 14% on Hf", "0.23: down, filled, 47% on As, 38% on S, 15% on Hf", "0.39: down, filled, 48% on S, 35% on As, 17% on Hf", "1.29: down, empty, 45% on As, 29% on S, 26% on Hf"], "r²SCAN+rVV10 with spin–orbit coupling": ["0.00: filled", "0.11: filled", "0.21: filled", "0.26: filled", "0.64: empty"]}, "nearest_atoms": ["As 0.00 0.00 1.72", "Hf -0.09 -2.11 -0.01", "Hf 1.77 1.10 -0.02", "Hf -1.86 1.04 -0.10", "S 1.75 -1.03 -1.40", "S -1.85 3.11 1.40", "S 1.74 -3.13 1.45", "S 3.59 0.03 1.43", "S -3.66 0.01 1.39", "S -0.03 2.13 -1.48", "S -1.89 -1.08 -1.48", "S 1.78 3.21 1.41", "S -1.92 -3.17 1.42"], "next_states_found": [{"higher_by_eV": {"HSE06": 1.07}, "net_spin_μB": 1, "structure": "One As lies 0.34 Å outwards and 0.45 Å sideways from a site of S, with 1 S at 2.33 Å and 3 Hf at 2.78 (×2) and 3.10 Å. Of the host's atoms, these have drawn apart: Hf–S from 2.55 to 3.66 Å. The sheet bends by 0.2 Å across the cell."}]}, {"charge": -1, "method": "HSE06", "net_spin_μB": 0, "structure": "One As lies 0.27 Å outwards from a site of S, with 3 Hf at 2.61 Å.", "Bader_charges_e": ["As -1.22"], "one_electron_levels_in_the_gap_eV": {"HSE06": ["0.25: filled, 44% on As, 38% on S, 18% on Hf", "0.30 (×2): filled, 51% on S, 31% on As, 18% on Hf"], "r²SCAN+rVV10 with spin–orbit coupling": ["0.06 (×2): filled", "0.17 (×2): filled", "0.23 (×2): filled"]}, "charge_correction_eV": 0.48, "nearest_atoms": ["As 0.00 0.00 1.80", "Hf 0.00 -2.05 0.19", "Hf 1.77 1.03 0.19", "Hf -1.78 1.03 0.19", "S 0.00 2.09 -1.31", "S -1.82 -1.05 -1.31", "S 1.82 -1.05 -1.31", "S 3.72 -0.01 1.52", "S -1.85 3.22 1.52", "S 1.87 -3.21 1.52", "S 1.85 3.22 1.52", "S -1.87 -3.21 1.52", "S -3.72 -0.01 1.52"]}], "run_times": ["r²SCAN+rVV10 single point in our DFT code (36 atoms): 14 s on 4 vCPUs (AMD EPYC).", "r²SCAN+rVV10 rough relaxations of the search, up to eight in turn, in our DFT code, 16 runs (36 atoms): 48 to 1,769 s each on 4 vCPUs (AMD EPYC, Intel Xeon).", "relaxations with a learned potential, and not DFT (36 atoms): 8 s on one shared H100.", "relaxations with the learned potential PET-MAD, and not DFT (36 atoms): 98 s on 16 vCPUs (AMD EPYC).", "r²SCAN+rVV10 single point in our DFT code, 6 runs (108 atoms): 38 to 115 s each on 16 vCPUs (AMD EPYC, Intel Xeon).", "r²SCAN+rVV10 relaxation in our DFT code, 9 runs (108 atoms): 74 to 284 s each on 16 vCPUs (AMD EPYC, Intel Xeon).", "HSE06 single point in our DFT code (108 atoms): 17 s on one H200.", "HSE06 relaxation in our DFT code, 12 runs (108 atoms): 11 to 33 s each on one H200.", "HSE06 search for a lower electronic state in our DFT code, 4 runs (108 atoms): 29 to 46 s each on one H200.", "r²SCAN+rVV10 search for a lower electronic state in our DFT code, 5 runs (108 atoms): 193 to 593 s each on 16 vCPUs (AMD EPYC, Intel Xeon).", "screened hybrid single point in our DFT code (108 atoms): 38 s on one H200.", "screened hybrid single point with a search for a lower electronic state in our DFT code, 4 runs (108 atoms): 41 to 125 s each on one H200.", "rev-vdW-DF2 single point in our DFT code (108 atoms): 30 s on 16 vCPUs (AMD EPYC).", "rev-vdW-DF2 relaxation with a search for a lower electronic state in our DFT code, 4 runs (108 atoms): 80 to 228 s each on 16 vCPUs (AMD EPYC, Intel Xeon).", "r²SCAN+rVV10 spin–orbit single point in our DFT code (108 atoms): 22 s on one H100.", "r²SCAN+rVV10 spin–orbit single point with a search for a lower electronic state in our DFT code, 4 runs (108 atoms): 19 to 36 s each on one H200.", "HSE06 search for a lower electronic state in our DFT code (108 atoms): 2,530 s on 16 vCPUs (AMD EPYC)."]}